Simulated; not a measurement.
{"formula": "Y6PtI10", "space_group": "P-1", "property": "Bader charges", "method": {"name": "r²SCAN+rVV10, with Bader's analysis of the density", "program": "our DFT code", "known_error": "In our tests on over 100 crystals, our DFT code's and VASP's mean charges of an element differed by 0.01 e in the median, and by about 0.3 e at most, in perchlorates, where our DFT code's match a calculation with all the electrons."}, "notes": ["Sites are numbered by element in the order of the structure's list, and are given only where an element's atoms differ by 0.05 e or more.", "A Bader charge is not an oxidation state: in a salt it's usually smaller, and in an alloy it also counts how the atoms share the space.", "Our own script averages the atoms' charges, and gives any maximum of the density on a bond between two like atoms of a non-metal or metalloid to those atoms.", "The values leave out spin–orbit coupling."], "caution": "The crystal's structure or ground state is in some doubt; see the notes after the results.", "structure": {"cell": {"a": 7.602, "b": 9.576, "c": 9.594, "alpha": 107.6, "beta": 97.14, "gamma": 105.14}, "sites": [["Y", "2i", 0.0272, 0.7082, 0.9114], ["Y", "2i", 0.1152, 0.039, 0.7539], ["Y", "2i", 0.3566, 0.1293, 0.169], ["Pt", "1a", 0, 0, 0], ["I", "2i", 0.0881, 0.3733, 0.8149], ["I", "2i", 0.2117, 0.732, 0.6416], ["I", "2i", 0.2698, 0.0903, 0.4679], ["I", "2i", 0.3657, 0.4629, 0.2773], ["I", "2i", 0.4512, 0.8119, 0.0941]], "relaxed_in": "r²SCAN+rVV10", "starting_structure": "a calculated one from the Materials Project"}, "values": {"mean_charges_e": {"Y": 1.78, "Pt": -3.39, "I": -0.73}, "charges_of_unlike_sites_e": {"I1": -0.74, "I2": -0.72, "I3": -0.74, "I4": -0.69, "I5": -0.77}, "mean_basin_volumes_Å3": {"Y": 16.8, "Pt": 41.7, "I": 48.1}}, "ground_state": {"method": "r²SCAN+rVV10", "program": "our DFT code", "energy_above_hull_meV_per_atom": 0, "magnetic_order": "none"}, "notes_on_the_results": {"notes": ["The remaining notes are on the crystal's structure and ground state.", "In our tests on compounds of Rh, Ir, Pd, Pt or Au with oxygen or a halogen, so narrow a gap in r²SCAN+rVV10 was typically 45 to 65% narrower than HSE06's, which may itself be too wide."]}, "run_times": {"this_property": ["Our DFT code, r²SCAN+rVV10 single point with Bader charges (17 atoms, 80 k-points): 35 s on 16 vCPUs (AMD EPYC)."]}}